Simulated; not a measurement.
{"formula": "ScMg2Pt3", "space_group": "P4/mmm", "property": "optical response and colour of a metal", "method": {"name": "r²SCAN", "program": "dft", "known_error": "In our tests on 21 metals, its reflectance near 633 nm missed the measured one by 4 percentage points in the median, but by 19 to 28 in copper, TiN and AuAl₂, and in an earlier test by 38 in VN."}, "notes": ["The spectrum is that of independent particles, without local fields or spin–orbit coupling. The free electrons' damping isn't calculated, but taken as 0.1 eV. The transitions between bands are smeared by 0.1 eV, and their lifetimes, which would smooth peaks and dips, are left out.", "A reflectance is a flat surface's at normal incidence, and the colour is that of its mirror reflection in daylight. They and ε are means over polarisations. The film is free-standing and has that mean ε, and the sunlight is AM1.5G. The sphere is far smaller than the wavelength, and a value for a range is a mean over photon energy.", "The lowest plasmon is taken as the first energy at which ε₁ rises through zero with an ε₂ under 2, or under 5 if that zero is sharp. The strongest peak of energy loss can lie far higher. Over 8 eV ε₁ often grazes zero, so the plasmon can be many eV wide, and another zero could have counted. Its energy hasn't been tested against measurement."], "structure": {"cell": {"a": 3.303, "c": 8.947}, "sites": [["Sc", "1a", 0, 0, 0], ["Mg", "2g", 0, 0, 0.34], ["Pt", "1d", 0.5, 0.5, 0.5], ["Pt", "2h", 0.5, 0.5, 0.1702]], "relaxed_in": "r²SCAN", "starting_structure": "a calculated one from the Alexandria database"}, "values": {"unscreened_plasma_energy_of_free_electrons_eV": 6.21, "least_unscreened_plasma_energy_over_polarisations_eV": 4.28, "polarisation_of_plasmon_and_onset": "across c", "lowest_plasmon_eV": 14.0, "interband_onset_eV": null, "reflectance_percent": {"450 nm": 56, "550 nm": 63, "633 nm": 67, "650 nm": 67}, "permittivity_at_633_nm": {"ε1": -11, "ε2": 16}, "interband_ε2": {"0.5 eV": 55, "0.75 eV": 42, "1 eV": 26, "1.25 eV": 23, "1.5 eV": 26, "2 eV": 15, "3 eV": 7.3, "5 eV": 9.5}, "plasmonic_quality_−ε1/ε2_at_633_nm": 0.68, "colour_CIELAB": {"L*": 84, "a*": -1, "b*": 7, "C*": 7}, "sunlight_absorbed_by_an_opaque_piece_percent": 32, "daylight_through_a_10_nm_film_percent": 28, "width_of_hyperbolic_range_eV": 0.0, "absorption_of_a_small_sphere_in_water_um2_per_um3": {"400 to 700 nm": 24, "700 to 1350 nm": 4.5}, "mean_interband_ε2_from_800_to_2500_nm": 33}, "ground_state": {"method": "r²SCAN", "program": "dft", "energy_above_hull_meV_per_atom": 7, "magnetic_order": "none"}, "notes_on_the_results": {"notes": ["The free electrons' plasma energy is 6.21 eV (7.0 across c and 4.3 along c). The plasmon is given for light polarised across c, where the crystal conducts best. That polarisation's ε₁ first rises through zero at 3.72 eV, but with an ε₂ of 6.3 that is too damped to count as a plasmon. The lowest zero that is sharp, or has little loss, is the plasmon at 14.00 eV.", "Up to 8 eV, the mean ε₂ of the transitions between bands has a local peak of 9.5 at 5.0 eV. For light polarised across c, the ε₂ of the transitions between bands is already over 1 at 0.3 eV, the lowest energy that is looked at, so no onset is given. A clear window, in which it stays under 1 just above the plasmon, is looked for only where the plasmon lies under 5 eV.", "The absorption of a small sphere of it in water has no strong, clear peak between 0.5 and 5 eV, but rises to 49 μm² per μm³ by 5 eV. The sphere's plasmon needs ε₁ near −3.5 and a small ε₂.", "From 4.87 eV to 5.13 eV, ε₁ is negative for one polarisation and positive for another, and that is the widest of several such stretches. But to count as hyperbolic it has to be larger in size than ε₂ in both, and no such range is 0.05 eV wide. Within that stretch it comes nearest at 5.05 eV, where ε is −1.1 + 9.3i across c and 1.2 + 9.9i along c."]}, "run_times": {"this_property": ["r²SCAN single point with independent-particle optics (6 atoms, 588 k-points, 147-point k-mesh for the optics, 95 bands, k·p interpolation between the k-points): 48 s on 4 vCPUs (AMD EPYC)."]}}